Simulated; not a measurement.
{"formula": "LaNi4ZnGa2", "space_group": "R-3m", "property": "optical response and colour of a metal", "method": {"name": "r²SCAN", "program": "dft", "known_error": "In our tests on 21 metals, its reflectance near 633 nm missed the measured one by 4 percentage points in the median, but by 19 to 28 in copper, TiN and AuAl₂, and in an earlier test by 38 in VN."}, "notes": ["The spectrum is that of independent particles, without local fields or spin–orbit coupling. The free electrons' damping isn't calculated, but taken as 0.1 eV. The transitions between bands are smeared by 0.1 eV, and their lifetimes, which would smooth peaks and dips, are left out.", "A reflectance is a flat surface's at normal incidence, and the colour is that of its mirror reflection in daylight. They and ε are means over polarisations. The film is free-standing and has that mean ε, and the sunlight is AM1.5G. The sphere is far smaller than the wavelength, and a value for a range is a mean over photon energy.", "r²SCAN misplaces the f levels of La, so the transitions from or to them are unreliable.", "The lowest plasmon is taken as the first energy at which ε₁ rises through zero with an ε₂ under 2, or under 5 if that zero is sharp. The strongest peak of energy loss can lie far higher. Over 8 eV ε₁ often grazes zero, so the plasmon can be many eV wide, and another zero could have counted. Its energy hasn't been tested against measurement."], "values": {"unscreened_plasma_energy_of_free_electrons_eV": 4.6, "least_unscreened_plasma_energy_over_polarisations_eV": 3.81, "polarisation_of_plasmon_and_onset": "across c", "lowest_plasmon_eV": 13.34, "interband_onset_eV": null, "reflectance_percent": {"450 nm": 51, "550 nm": 60, "633 nm": 63, "650 nm": 63}, "permittivity_at_633_nm": {"ε1": -8.7, "ε2": 17}, "interband_ε2": {"0.5 eV": 89, "0.75 eV": 52, "1 eV": 41, "1.25 eV": 32, "1.5 eV": 21, "2 eV": 16, "3 eV": 8.3, "5 eV": 6.5}, "plasmonic_quality_−ε1/ε2_at_633_nm": 0.52, "colour_CIELAB": {"L*": 82, "a*": 0, "b*": 9, "C*": 9}, "sunlight_absorbed_by_an_opaque_piece_percent": 35, "daylight_through_a_10_nm_film_percent": 31, "width_of_hyperbolic_range_eV": 0.0, "absorption_of_a_small_sphere_in_water_um2_per_um3": {"400 to 700 nm": 23, "700 to 1350 nm": 4.7}, "mean_interband_ε2_from_800_to_2500_nm": 43}, "structure": {"cell": {"a": 4.021, "c": 25.558}, "sites": [["La", "3a", 0, 0, 0], ["Ni", "6c", 0, 0, 0.1333], ["Ni", "6c", 0, 0, 0.4084], ["Zn", "3b", 0, 0, 0.5], ["Ga", "6c", 0, 0, 0.2348]], "relaxed_in": "r²SCAN", "starting_structure": "a calculated one from the Alexandria database"}, "ground_state": {"method": "r²SCAN", "program": "dft", "energy_above_hull_meV_per_atom": 59, "magnetic_order": "none"}, "notes_on_the_results": {"notes": ["The free electrons' plasma energy is 4.60 eV (4.9 across c and 3.8 along c). The plasmon is given for light polarised across c, where the crystal conducts best. That polarisation's ε₁ first rises through zero at 5.89 eV, but with an ε₂ of 4.5 that is too damped to count as a plasmon. With such a loss a zero counts only if its width is under a fifth of its energy, and this one's width is 1.22 eV. The lowest zero that is sharp, or has little loss, is the plasmon at 13.34 eV.", "Up to 8 eV, the mean ε₂ of the transitions between bands has a local peak of 7.0 at 6.4 eV. For light polarised across c, the ε₂ of the transitions between bands is already over 1 at 0.3 eV, the lowest energy that is looked at, so no onset is given. A clear window, in which it stays under 1 just above the plasmon, is looked for only where the plasmon lies under 5 eV.", "The absorption of a small sphere of it in water has no strong, clear peak between 0.5 and 5 eV, but rises to 65 μm² per μm³ by 5 eV. The sphere's plasmon needs ε₁ near −3.5 and a small ε₂.", "From 3.63 eV to 5.35 eV, ε₁ is negative for one polarisation and positive for another, and that is the widest of several such stretches. But to count as hyperbolic it has to be larger in size than ε₂ in both, and no such range is 0.05 eV wide. Within that stretch it comes nearest at 4.68 eV, where ε is −2.1 + 6.4i across c and 2.6 + 6.9i along c."]}, "run_times": {"this_property": ["r²SCAN single point with independent-particle optics (8 atoms, 578 k-points, 289-point k-mesh for the optics, 131 bands, k·p interpolation between the k-points): 1.7 min on 4 vCPUs (AMD EPYC)."]}}